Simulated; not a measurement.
{"formula": "PdSnF6", "space_group": "R-3", "property": "magnetic ground state among collinear orders", "method": {"name": "r²SCAN", "program": "dft", "known_error": "On insulators without a U in our tests, it told rightly whether a magnet has a net moment or is an antiferromagnet in 124 of 135, missed measured ordered moments by 0.4 μB on average, and gave an order to 9 of 22 that really have none. Its competing phases and elements may have used one too. Put on one zero, their energies agreed within 0.13 meV per atom in nine of ten, but about one magnetic run in fifty ended in another state."}, "notes": ["The moments are spins alone, and a site's is that within a sphere whose radius is about 0.4 of its atom's shortest bond.", "The values with spin–orbit coupling rest on a further run, with no atom moved and the spins started along c. All the others leave it out."], "caution": "Some of these results are doubtful; see the notes after them.", "structure": {"cell": {"a": 5.182, "c": 14.554}, "sites": [["Pd", "3a", 0, 0, 0], ["Sn", "3b", 0, 0, 0.5], ["F", "18f", 0.0182, 0.3605, 0.2454]], "relaxed_in": "r²SCAN", "starting_structure": "a calculated one, made by putting other elements into a structure from the Materials Project or the Crystallography Open Database and relaxing it with the learned potential PET-OMat"}, "values": {"magnetic_order": "antiferromagnetic", "kind_of_order_is_decided_in_this_method": true, "net_moment_μB_per_formula_unit": 0.0, "site_moments_μB": {"Pd": [1.46, -1.46], "F": [0.05, -0.05]}, "with_spin_orbit": {"sizes_of_spin_moments_μB": {"Pd": 1.45}}, "without_it_on_the_same_k_points": {"sizes_of_spin_moments_μB": {"Pd": 1.46}}, "list_of_orders": [{"order": "the ground state's order (spins opposed in none of the Pd–Pd pairs at 5.18 Å and all at 5.70 Å)", "energy_meV_per_magnetic_atom": -5.0}, {"order": "spins opposed in 2/3 of the Pd–Pd pairs at 5.18 Å and 2/3 at 5.70 Å", "energy_meV_per_magnetic_atom": -4.2}, {"order": "spins opposed in 2/3 of the Pd–Pd pairs at 5.18 Å and 1/3 at 5.70 Å", "energy_meV_per_magnetic_atom": -2.4}, {"order": "parallel spins", "energy_meV_per_magnetic_atom": 0}]}, "ground_state": {"method": "r²SCAN", "program": "dft", "energy_above_hull_meV_per_atom": 0}, "notes_on_the_results": {"notes": ["By their coarse meshes of k-points, the list's energies can be several meV off.", "Spins are parallel out to 5.18 Å, and opposed in all of the Pd–Pd pairs at 5.70 Å and in all at 7.70 Å. The spins form alternating (001) layers, 4.9 Å apart.", "This is the lowest state found from five collinear starts. The list's distances and energies, per Pd, are from rougher runs with fewer k-points, on the structure relaxed from parallel spins. With the full k-points, and relaxed only where that promised a gain, this state lies 4.9 meV per Pd below parallel spins. Relaxing this order promised next to no gain, so its structure is the one to which the parallel start relaxed. The list leaves out the state without moments, which lies at +1176.", "Without a U, the gap in r²SCAN of a compound with moments on an open d shell can be several times too narrow."]}}